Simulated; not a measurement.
{"formula": "K4Mn2O7", "space_group": "C2/m", "property": "band gap", "method": {"name": "HSE06, without phonons or spin–orbit coupling", "program": "dft", "known_error": "In our tests on 44 magnetic insulators of 3d metals, HSE06 missed the measured gap, mostly an edge of absorption, by 0.7 eV on average, and was usually too wide."}, "notes": ["Excitations within a partly filled d shell can absorb light far below this gap.", "Coordinates of k are in the reciprocal axes of the conventional cell.", "The remaining notes are on the crystal's structure and ground state.", "r²SCAN+U can choose the wrong magnetic order, or give one to a crystal that really has none."], "values": {"band_gap_eV": 3.07, "gap_type": "direct", "valence_top_at": "zone-boundary point k = (1, 0, 0)", "conduction_bottom_at": "zone-boundary point k = (1, 0, 0)", "least_direct_gap_eV": 3.07, "sizes_of_the_largest_moments_within_atomic_spheres_μB": {"Mn": 1.5}}, "structure": {"cell": {"a": 10.228, "b": 6.166, "c": 7.124, "beta": 103.01}, "sites": [["K", "2a", 0, 0, 0], ["K", "2c", 0, 0, 0.5], ["K", "4i", 0.3257, 0, 0.2947], ["Mn", "4i", 0.3635, 0, 0.7985], ["O", "2b", 0, 0.5, 0], ["O", "4i", 0.2169, 0, 0.8613], ["O", "8j", 0.1146, 0.2779, 0.324]], "relaxed_in": "r²SCAN+U (U = 1.7 eV on Mn)", "starting_structure": "a guess, made by putting other elements into another crystal's structure, and relaxing or resizing it with learned potentials"}, "ground_state": {"method": "r²SCAN+U", "program": "dft", "energy_above_hull_meV_per_atom": 39, "band_gap_eV": 1.68, "magnetic_order": "antiferromagnetic"}, "run_times": {"this_property": ["HSE06 single point with band energies (13 atoms, 36 k-points, bands at 3 k-points, spin-polarised): 56 s on 16 vCPUs (Intel Xeon)."]}}